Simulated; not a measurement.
{"property": "energy of a planar fault", "host": "BAs", "host_structure": "zinc-blende", "fault": "coherent twin boundary on (1 1 1)", "condition": "10×10²⁰ free electrons per cm³", "series": ["The coherent twin boundary on (1 1 1) in zinc-blende BAs, by free carriers"], "definition": "The energy is the excess over the perfect crystal, for each unit of the fault's area. The twin is a rotated one, which keeps the crystal's polarity. The carriers have a uniform background of opposite charge in place of dopants, in the neutral crystal's lattice. The smearing weakens their binding, and a deep level can draw only on the carriers of this short cell.", "method": "r²SCAN, with plane waves and PAW, in a periodic cell of 52 atoms with no vacuum, and two boundaries in its 72 Å. The stacking defines the structure, so none was searched for. The atoms and the cell relaxed along the normal, keeping the threefold symmetry. The plane waves faded out smoothly about a cutoff of 390 eV, with Gaussian smearing of 0.1 eV, and energies are taken to zero width. It was relaxed on 15×15×1 k-points, and its energy is on 30×30×2. The DFT code's search for lower electronic states ran on each final structure, and included magnetic ones. HSE06, PBEsol and LDA repeated it as single points on r²SCAN's structures, at 300, 300 and 300 eV. The structures were scaled by 0.997 for PBEsol and 0.989 for LDA, which brings the pure host to that functional's own volume. HSE06 took the coarser mesh, and its energies add r²SCAN's change from that to the finer one. There is no spin–orbit coupling, and no vibration or temperature. Neighbours are listed out to 2.53 Å, or to 1.22 times the nearest one's distance if that is more.", "known_errors": "Against measured intrinsic, I2 and single Shockley faults in 20 semiconductors, the median error was 10% (6 mJ/m²) in r²SCAN, 11% in HSE06, 18% in PBEsol and 29% in LDA. r²SCAN missed by a factor of 1.7 to 4.6 in ZnO, where it was low, and in GaN, InN, BeO, ZnS and ZnSe, where it was high. Other stackings' energies weren't checked. Cells half as long again moved 14 faults' energies by 1.2 mJ/m² (0.5%) on average, and at most by 9 (2.5%). The effect of strain or of carriers hasn't been checked against measurements.", "fault_energy_mJ_per_m2": {"r2SCAN": 33.0, "HSE06": 29.8, "PBEsol": 16.9, "LDA": 17.6}, "agreement": "The methods agree on the sign. They span 16.1, or 66% of their mean size.", "at_the_fault_r2SCAN": {"energy_for_each_cell_of_the_plane_meV": 20.4, "area_of_that_cell_ang2": 9.91, "on_the_coarser_mesh_mJ_per_m2": 30.5, "expansion_along_the_normal_ang": 0.0, "layers_by_cubic_or_hexagonal_stacking": "cccccchcccccccccccchcccccc", "nearest_inequivalent_atoms": [{"element": "As", "height_ang": -4.49, "stacking": "cubic", "neighbours_ang": "4 B at 2.071", "bader_charge_e": -0.22}, {"element": "B", "height_ang": -3.8, "stacking": "cubic", "neighbours_ang": "4 As at 2.071", "bader_charge_e": 0.2}, {"element": "As", "height_ang": -1.73, "stacking": "cubic", "neighbours_ang": "4 B at 2.071", "bader_charge_e": -0.22}, {"element": "B", "height_ang": -1.04, "stacking": "hexagonal", "neighbours_ang": "3 As at 2.072, 1 As at 2.089", "bader_charge_e": 0.19}, {"element": "As", "height_ang": 1.04, "stacking": "hexagonal", "neighbours_ang": "3 B at 2.073, 1 B at 2.089", "bader_charge_e": -0.22}, {"element": "B", "height_ang": 1.74, "stacking": "cubic", "neighbours_ang": "4 As at 2.072", "bader_charge_e": 0.19}, {"element": "As", "height_ang": 3.81, "stacking": "cubic", "neighbours_ang": "4 B at 2.071", "bader_charge_e": -0.22}, {"element": "B", "height_ang": 4.49, "stacking": "cubic", "neighbours_ang": "4 As at 2.071", "bader_charge_e": 0.2}]}, "perfect_crystal_r2SCAN": {"space_group": "F-43m (216)", "unstrained_cell_to_which_the_indices_refer": {"a_ang": 4.785, "b_ang": 4.785, "c_ang": 4.785, "alpha": 90.0, "beta": 90.0, "gamma": 90.0}, "bulk_modulus_at_fixed_shape_and_sites_GPa": 141, "unstrained_gap_eV": 1.38, "atoms": [{"element": "As", "neighbours_ang": "4 B at 2.072", "bader_charge_e": -0.22}, {"element": "B", "neighbours_ang": "4 As at 2.072", "bader_charge_e": 0.2}]}, "structure_r2SCAN": {"space_group": "P6_3mc (186)", "cell_ang": [[3.383, 0.0, 0.0], [1.692, 2.93, 0.0], [0.0, 0.0, 71.822]], "atoms_ang": ["B 0.000 0.000 0.000", "As 0.000 0.000 2.072", "B 3.383 1.953 2.762", "As 3.383 1.953 4.834", "B 1.692 0.977 5.524", "As 1.692 0.977 7.595", "B 0.000 0.000 8.285", "As 0.000 0.000 10.356", "B 3.383 1.953 11.046", "As 3.383 1.953 13.116", "B 1.692 0.977 13.805", "As 1.692 0.977 15.875", "B 0.000 0.000 16.565", "As 0.000 0.000 18.654", "B 1.692 0.977 19.347", "As 1.692 0.977 21.416", "B 3.383 1.953 22.104", "As 3.383 1.953 24.175", "B 0.000 0.000 24.864", "As 0.000 0.000 26.936", "B 1.692 0.977 27.625", "As 1.692 0.977 29.697", "B 3.383 1.953 30.387", "As 3.383 1.953 32.459", "B 0.000 0.000 33.149", "As 0.000 0.000 35.221", "B 1.692 0.977 35.911", "As 1.692 0.977 37.983", "B 3.383 1.953 38.673", "As 3.383 1.953 40.744", "B 0.000 0.000 41.435", "As 0.000 0.000 43.506", "B 1.692 0.977 44.196", "As 1.692 0.977 46.267", "B 3.383 1.953 46.956", "As 3.383 1.953 49.027", "B 0.000 0.000 49.716", "As 0.000 0.000 51.786", "B 1.692 0.977 52.476", "As 1.692 0.977 54.565", "B 0.000 0.000 55.258", "As 0.000 0.000 57.327", "B 3.383 1.953 58.015", "As 3.383 1.953 60.086", "B 1.692 0.977 60.775", "As 1.692 0.977 62.846", "B 0.000 0.000 63.536", "As 0.000 0.000 65.608", "B 3.383 1.953 66.297", "As 3.383 1.953 68.369", "B 1.692 0.977 69.059", "As 1.692 0.977 71.131"]}, "notes_on_the_results": {"doubts": ["In HSE06 the DFT code warned of excitonic_instability. That is a numerical caution on a cell with little or no gap, and not a finding."]}, "run_times": ["r²SCAN relaxation of the perfect crystal, in the DFT code (2 atoms): 7 s on 8 vCPUs (AMD EPYC).", "r²SCAN relaxation of a fault, with single points of it and of the perfect crystal, in the DFT code (52 atoms): 3,304 s on 16 vCPUs (Intel Xeon Platinum 8259CL).", "HSE06 single points on r²SCAN's structures, in the DFT code (52 atoms): 1,424 s on 32 vCPUs (AMD EPYC 9755).", "PBEsol search for the perfect crystal's volume, in the DFT code (2 atoms): 7 s on 8 vCPUs (AMD EPYC).", "PBEsol single points on r²SCAN's structures, in the DFT code (52 atoms): 377 s on 32 vCPUs (AMD EPYC 9755).", "LDA search for the perfect crystal's volume, in the DFT code (2 atoms): 5 s on 8 vCPUs (Intel Xeon).", "LDA single points on r²SCAN's structures, in the DFT code (52 atoms): 216 s on 32 vCPUs (AMD EPYC)."]}